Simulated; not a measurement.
{"step": "SiCl3CH3* → SiCl2CH3* + Cl*", "face": "Ru(0001)", "about": "Part of a network of reactions for the thermal atomic layer deposition of Ru on itself. The slab was cut from the crystal at rev-vdW-DF2's lattice (a = 2.711, c = 4.276 Å), and is 6.4 Å thick, with its lowest 50% of atoms held. In rev-vdW-DF2's tests of this slab with Cl, CO and an adatom, a finer k-mesh than the energies' moved an energy of adsorption by up to 0.01 eV (0.5%), a wider cell (where the site was the same) by 0.01 eV (0.6%), and more held layers by 0.07 eV (3.3%), where the percentages are of those energies' mean size.", "method": "Plane-wave PAW DFT in our DFT code. rev-vdW-DF2 made the structures and vibrations, from starts that learned potentials proposed, and r²SCAN+rVV10, optB88-vdW and RPBE are single points on those structures. optB88-vdW is close kin to rev-vdW-DF2, so their agreement shows little, and RPBE has no dispersion, so it binds large fragments too weakly. A star marks what is adsorbed. Each fragment is alone in its cell on a clean face, where a film that grows is crowded and rough. Energies are electronic, with no zero-point energy unless they say so. The slab is Ru64, with its lowest 32 atoms held, in a cell of 1.02 nm² by 25 Å, with a dipole correction. Its k-mesh is 2×2 shifted for structures and 3×3 shifted for energies, which are extrapolated from a Gaussian smearing of 0.2 eV. Each energy had a search for lower electronic states. rev-vdW-DF2's also tested for a magnet, and the other methods have spin only where it found one. Wavenumbers are with the slab held still, so by the reduced mass the stretch of a bond to one of its atoms is too low, by up to about half where that atom is much the lighter. Reactants and products are each at their lowest found, and apart, from runs that aren't among those timed here. For a metal complex that any cycle doses, a whole silane, H2, O2, O3 and N2O, that is only among the forms in which it lands from the gas. Free molecules and solids were relaxed in rev-vdW-DF2 too, in cells and meshes of their own, and each method has one cutoff for them and the slab. Atoms count as bonded within 1.22 times the sum of their covalent radii plus 0.1 Å, and hollows of different stacking aren't told apart.", "search": "The learned potential PET-MAD began 18 scans and 40 guesses with the bonds half made, and refined the lowest, which it also tried at 24 other places. Another learned potential climbed from 32 copies of the lowest tops. DFT tried 3 of the lowest paths, and a lower one may exist. Moves between sites and conformers are taken to be faster than the step. One calculator jumped between all these structures, which is the likely cause of any warning on its trajectory's energy.", "known_errors": ["Against 15 barriers of small molecules on Ru, Rh, Ir and NiAl, derived from measurements (three are those of functionals that match molecular beams, one of them RPBE), the mean absolute error was 0.41 eV (46% of the mean size) in rev-vdW-DF2, 0.50 (55%) in r²SCAN+rVV10, 0.35 (39%) in optB88-vdW and 0.16 (18%) in RPBE. On average rev-vdW-DF2 put the 7 from the gas 0.56 eV (77%) too low, the 5 splittings on the surface 0.29 eV (31%) too low and the 3 recombinations 0.28 eV (22%) too high. In rev-vdW-DF2, 29 differences between them of over 0.2 eV (0.87 on average) were 58% off, and 86% had the right sign. So rev-vdW-DF2 missed our pass mark (0.2 eV and 25%, with differences under 50% off and 85% right in sign). RPBE met it. Trends between faces are barely tested. No measured case had a halogen, a precursor or a large ligand, or was on Mo or a silicide.", "A random 162 steps were searched again on PET-MAD alone, about three times as hard and from another seed. In rev-vdW-DF2 its top was over 0.1 eV lower (about 14% of a typical barrier) in 24, and that much higher in 11. Only 10 of the lower ones were converged saddles that lead to the products, and those were at most 0.5 eV lower.", "As a test of the program alone, VASP made r²SCAN+rVV10 single points on the same structures for 1099 steps of smaller fragments without spin. Its barriers differed from our DFT code's by a mean 0.004 eV (0.6% of their mean size), and by at most 0.03."], "outcome": "The top is a saddle that was converged on DFT's forces, with a negative curvature along its mode. DFT relaxations from its two sides gave the structures before and after it. Those could stop at 0.05 eV/Å, so either may be a shelf and no true minimum.", "top_above_the_reactants_eV": {"rev-vdW-DF2": 0.43, "r²SCAN+rVV10": 0.51, "optB88-vdW": 0.45, "RPBE": 0.56, "range": "0.13 eV, 27% of their mean size (0.08 eV without RPBE)"}, "top_above_the_free_molecule_eV": {"rev-vdW-DF2": -0.23, "r²SCAN+rVV10": -0.37, "optB88-vdW": -0.27, "RPBE": 1.06, "range": "1.43 eV, 296% of their mean size (0.14 eV without RPBE)", "signs": "differ, but only by RPBE's"}, "reaction_energy_eV": {"rev-vdW-DF2": -2.22, "r²SCAN+rVV10": -2.4, "optB88-vdW": -2.06, "RPBE": -1.75, "range": "0.65 eV, 31% of their mean size (0.34 eV without RPBE)", "signs": "agree"}, "rates": {"about": "By transition-state theory, at kT/h over the highest in free energy of the top and the two sides, with no tunnelling, diffusion or count of equivalent paths. Where two fragments meet, a constant is per site, and is to be multiplied by both coverages. The adsorbate's atoms vibrate harmonically on a rigid slab, with imaginary modes and those under 50 cm⁻¹ raised to that, which understates the entropy of what is loosely bound.", "°C": [200, 300, 400], "forward": {"rev-vdW-DF2_zero_point_change_to_the_top_eV": -0.02, "rev-vdW-DF2_prefactor_over_the_top_at_300_°C_per_s": "3.1e+12", "log10_rate_constant_per_s": {"rev-vdW-DF2": [8.1, 8.9, 9.4], "r²SCAN+rVV10": [7.2, 8.2, 8.8], "optB88-vdW": [7.8, 8.7, 9.2], "RPBE": [6.6, 7.7, 8.4], "range": [1.5, 1.2, 1.0], "range_without_RPBE": [0.9, 0.7, 0.6]}}, "backward": {"rev-vdW-DF2_zero_point_change_to_the_top_eV": -0.01, "rev-vdW-DF2_prefactor_over_the_top_at_300_°C_per_s": "1.4e+13", "log10_rate_constant_per_s": {"rev-vdW-DF2": [-15.0, -10.1, -6.7], "r²SCAN+rVV10": [-17.8, -12.4, -8.6], "optB88-vdW": [-13.6, -8.9, -5.6], "RPBE": [-11.5, -7.2, -4.1], "range": [6.3, 5.2, 4.5], "range_without_RPBE": [4.2, 3.5, 3.0]}}, "from_the_gas": {"about": "Of an ideal gas that is trapped at every collision, and then either leaves or takes this step, on 15 sites a nm².", "collisions_per_site_and_s_at_10_Pa": [6600.0, 6000.0, 5500.0], "log10_chance_per_collision": {"rev-vdW-DF2": [-1.7, -2.0, -2.1], "r²SCAN+rVV10": [-0.4, -0.8, -1.1], "optB88-vdW": [-1.3, -1.7, -1.9], "RPBE": [-15.5, -13.4, -11.8], "range": [15.1, 12.6, 10.7], "range_without_RPBE": [1.3, 1.2, 1.0]}}}, "in_rev-vdW-DF2": {"apart": {"SiCl3CH3*": "Cl to 1 Ru (×2)", "SiCl2CH3*": "Si to 1 Ru; Cl to 1 Ru (×2)", "Cl*": "Cl to 3 Ru"}, "along_the_path": {"before": {"eV_against_the_top_on_the_structures_mesh": -0.43, "parting_Si5–Cl8_Å": 2.09, "bonded": "Cl to 1 Ru (×2)"}, "top": {"eV_against_the_top_on_the_structures_mesh": 0.0, "parting_Si5–Cl8_Å": 2.16, "bonded": "Cl to 1 Ru (×2)"}, "after": {"eV_against_the_top_on_the_structures_mesh": -2.58, "parting_Si5–Cl8_Å": 3.7, "bonded": "Si to 2 Ru; Cl to 1 Ru (×2); Cl to 3 Ru"}}, "at_the_top": {"bonds_to_the_slab_Å": {"Cl6–Ru(s)": [2.52], "Cl8–Ru(s)": [2.54]}, "own_bonds_Å": {"C1–H2": 1.1, "C1–H3": 1.1, "C1–H4": 1.1, "C1–Si5": 1.86, "Si5–Cl6": 2.16, "Si5–Cl7": 2.08, "Si5–Cl8": 2.16}, "bader_charge_e": -0.09, "bader_charges_e": {"C1": -0.75, "H2": 0.05, "H3": 0.05, "H4": 0.05, "Si5": 2.57, "Cl6": -0.67, "Cl7": -0.72, "Cl8": -0.67}, "work_function_eV": {"clean": 5.3, "with_it": 4.78}, "d_band_centre_of_the_bonded_atoms_when_clean_eV": -1.46, "largest_move_of_a_slab_atom_Å": 0.05, "wavenumbers_cm-1": "102i 30 35 42 64 78 105 131 166 184 224 228 324 421 468 702 782 785 1227 1375 1377 2930 3020 3026", "structure_Å": "C1 0.00 0.00 3.41; H2 -0.47 -0.80 2.82; H3 -0.19 -0.15 4.48; H4 -0.43 0.96 3.08; Si5 1.85 0.01 3.16; Cl6 2.68 1.90 2.53; Cl7 2.71 0.02 5.05; Cl8 2.66 -1.89 2.54; Ru(s) 2.50 2.30 0.05; Ru(s) 2.50 -2.34 0.04"}}, "notes": ["SiCl3CH3* is taken as it lands from the gas, with no full bond from its Si to the slab. A form with one may be much lower, and may be the one in which it lands on another face.", "In RPBE the reactant lies above the free molecule at this structure, so that method's rates here mean little."], "run_times": ["a search for a fragment's poses with the learned potential PET-MAD (72 atoms): 438 s on 16 vCPUs (Intel Xeon).", "a search for a step's saddles with the learned potential PET-MAD (72 atoms): 945 s on 16 vCPUs (AMD EPYC).", "rev-vdW-DF2 search for a saddle and its ends in our DFT code, with the learned potential PET-MAD choosing the steps, 2 runs (72 atoms): 1,604 to 2,893 s each on 16 vCPUs (Intel Xeon).", "rev-vdW-DF2 relaxation of a slab in our DFT code (64 atoms): 29 s on 16 vCPUs (AMD EPYC).", "rev-vdW-DF2 single point on a slab in our DFT code, with a search for lower electronic states, 3 runs (64 to 72 atoms): 18 to 319 s each on 16 vCPUs (AMD EPYC).", "r²SCAN+rVV10 single point on a slab in our DFT code, with a search for lower electronic states, 2 runs (64 to 72 atoms): 115 to 587 s each on 16 vCPUs (AMD EPYC, Intel Xeon).", "optB88-vdW single point on a slab in our DFT code, with a search for lower electronic states, 2 runs (64 to 72 atoms): 35 to 86 s each on 16 vCPUs (AMD EPYC).", "RPBE single point on a slab in our DFT code, with a search for lower electronic states, 2 runs (64 to 72 atoms): 31 to 63 s each on 16 vCPUs (AMD EPYC, Intel Xeon).", "searches for saddles and their ends with a learned potential, and not DFT (72 atoms): 14 s on one shared H100.", "rev-vdW-DF2 force constants of an adsorbate by finite differences in our DFT code, 2 runs (72 atoms): 710 to 735 s each on 16 vCPUs (Intel Xeon)."]}